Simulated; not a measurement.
{"formula": "TaO(PO4)", "space_group": "Cc", "property": "Raman spectrum", "method": {"name": "harmonic modes at Γ, from force constants, Born charges and Raman tensors by perturbation theory in r²SCAN, with Placzek's formula for a powder's areas at 532 nm and 300 K, off resonance", "program": "The DFT code, with our own scripts for the modes, their symmetries and their areas", "known_error": "In our tests on 40 insulators, half of 110 measured Raman lines were met within 1.4%, and nine in ten within 7%; the line of largest area was the one that is measured strongest in 8 of 10 crystals (whose spectra we took from memory), and no efficiency was set against a measured one."}, "notes": ["Strongest means of largest area. Widths aren't calculated, and a narrow line may stand taller.", "Only a few kinds of bond are examined in naming a mode's motion, so it may also stretch others.", "Stability away from Γ wasn't calculated.", "The values leave out spin–orbit coupling.", "The remaining notes are on the crystal's structure and ground state.", "In a wide-gap oxide of Ti, V, Nb, Ta, Mo or W, the gap in r²SCAN is typically 0 to 15% below the measured edge of absorption, by our tests."], "caution": "The crystal's structure or ground state is in some doubt; see the notes after the results.", "structure": {"cell": {"a": 7.442, "b": 7.404, "c": 7.486, "beta": 120.39}, "sites": [["Ta", "4a", 0, 0.247, 0], ["P", "4a", 0.2432, 0.3734, 0.7435], ["O", "4a", 0.0731, 0.4941, 0.5761], ["O", "4a", 0.149, 0.2538, 0.8406], ["O", "4a", 0.2447, 0.1791, 0.2448], ["O", "4a", 0.337, 0.2547, 0.6453], ["O", "4a", 0.4144, 0.4925, 0.9125]], "relaxed_in": "r²SCAN", "starting_structure": "a calculated one from the Open Quantum Materials Database"}, "values": {"lines_allowed_by_symmetry": 39, "strongest_line_cm-1": 50, "strongest_line_percent_of_area": 61, "strongest_line_efficiency_1e-9_per_cm_per_sr": 1100, "total_efficiency_1e-9_per_cm_per_sr": 1800, "lines": [{"frequency_cm-1": 50, "symmetry": "A′", "area_percent_of_strongest": 100, "kinetic_energy_and_motion": "Ta 64%, O 24%"}, {"frequency_cm-1": 90, "symmetry": "A″", "area_percent_of_strongest": "<1", "kinetic_energy_and_motion": "O 88%; turns PO₄ groups"}, {"frequency_cm-1": 136, "symmetry": "A″", "area_percent_of_strongest": 3, "kinetic_energy_and_motion": "Ta 67%, O 32%"}, {"frequency_cm-1": 144, "symmetry": "A′", "area_percent_of_strongest": 13, "kinetic_energy_and_motion": "Ta 54%, O 42%"}, {"frequency_cm-1": 148, "symmetry": "A″", "area_percent_of_strongest": 2, "kinetic_energy_and_motion": "O 82%, P 16%; shifts PO₄ groups"}, {"frequency_cm-1": 168, "symmetry": "A′", "area_percent_of_strongest": 2, "kinetic_energy_and_motion": "O 97%; turns PO₄ groups"}, {"frequency_cm-1": 187, "symmetry": "A″", "area_percent_of_strongest": "<1", "kinetic_energy_and_motion": "Ta 56%, O 42%"}, {"frequency_cm-1": 198, "symmetry": "A′", "area_percent_of_strongest": 1, "kinetic_energy_and_motion": "O 85%"}, {"frequency_cm-1": 220, "symmetry": "A″", "area_percent_of_strongest": "<1", "kinetic_energy_and_motion": "O 75%, Ta 23%; turns PO₄ groups"}, {"frequency_cm-1": 235, "symmetry": "A′", "area_percent_of_strongest": "<1", "kinetic_energy_and_motion": "O 72%, Ta 28%"}, {"frequency_cm-1": 246, "symmetry": "A″", "area_percent_of_strongest": 2, "kinetic_energy_and_motion": "O 86%; turns PO₄ groups"}, {"frequency_cm-1": 269, "symmetry": "A′", "area_percent_of_strongest": "<1", "kinetic_energy_and_motion": "O 91%; turns PO₄ groups"}, {"frequency_cm-1": 303, "symmetry": "A′", "area_percent_of_strongest": 5, "kinetic_energy_and_motion": "O 72%, P 28%; shifts PO₄ groups"}, {"frequency_cm-1": 308, "symmetry": "A″", "area_percent_of_strongest": "<1", "kinetic_energy_and_motion": "O 46%, Ta 39%"}, {"frequency_cm-1": 344, "symmetry": "A′", "area_percent_of_strongest": "<1", "kinetic_energy_and_motion": "O 95%"}, {"frequency_cm-1": 361, "symmetry": "A′", "area_percent_of_strongest": "<1", "kinetic_energy_and_motion": "O 99%"}, {"frequency_cm-1": 366, "symmetry": "A″", "area_percent_of_strongest": "<1", "kinetic_energy_and_motion": "O 98%"}, {"frequency_cm-1": 388, "symmetry": "A″", "area_percent_of_strongest": "<1", "kinetic_energy_and_motion": "O 86%"}, {"frequency_cm-1": 394, "symmetry": "A″", "area_percent_of_strongest": 1, "kinetic_energy_and_motion": "O 90%"}, {"frequency_cm-1": 406, "symmetry": "A′", "area_percent_of_strongest": "<1", "kinetic_energy_and_motion": "O 98%; bends PO₄ groups"}, {"frequency_cm-1": 419, "symmetry": "A″", "area_percent_of_strongest": 1, "kinetic_energy_and_motion": "O 72%, Ta 26%"}, {"frequency_cm-1": 467, "symmetry": "A″", "area_percent_of_strongest": 2, "kinetic_energy_and_motion": "O 98%; bends PO₄ groups"}, {"frequency_cm-1": 476, "symmetry": "A′", "area_percent_of_strongest": 4, "kinetic_energy_and_motion": "O 97%; stretches Ta–O"}, {"frequency_cm-1": 503, "symmetry": "A′", "area_percent_of_strongest": 5, "kinetic_energy_and_motion": "O 95%; stretches Ta–O"}, {"frequency_cm-1": 554, "symmetry": "A′", "area_percent_of_strongest": 1, "kinetic_energy_and_motion": "O 53%, P 42%; bends PO₄ groups"}, {"frequency_cm-1": 563, "symmetry": "A″", "area_percent_of_strongest": "<1", "kinetic_energy_and_motion": "O 56%, P 44%; bends PO₄ groups"}, {"frequency_cm-1": 609, "symmetry": "A′", "area_percent_of_strongest": 1, "kinetic_energy_and_motion": "O 69%, P 30%; bends PO₄ groups"}, {"frequency_cm-1": 611, "symmetry": "A″", "area_percent_of_strongest": "<1", "kinetic_energy_and_motion": "O 68%, P 28%; bends PO₄ groups"}, {"frequency_cm-1": 618, "symmetry": "A′", "area_percent_of_strongest": 2, "kinetic_energy_and_motion": "O 69%, P 27%; bends PO₄ groups"}, {"frequency_cm-1": 641, "symmetry": "A″", "area_percent_of_strongest": "<1", "kinetic_energy_and_motion": "O 67%, P 33%; bends PO₄ groups"}, {"frequency_cm-1": 840, "symmetry": "A″", "area_percent_of_strongest": 3, "kinetic_energy_and_motion": "O 91%; stretches Ta–O"}, {"frequency_cm-1": 971, "symmetry": "A′", "area_percent_of_strongest": "<1", "kinetic_energy_and_motion": "O 63%, P 37%; stretches P–O antisymmetrically"}, {"frequency_cm-1": 996, "symmetry": "A″", "area_percent_of_strongest": "<1", "kinetic_energy_and_motion": "O 62%, P 37%; stretches P–O antisymmetrically"}, {"frequency_cm-1": 1016, "symmetry": "A″", "area_percent_of_strongest": 3, "kinetic_energy_and_motion": "O 66%, P 34%; stretches P–O antisymmetrically"}, {"frequency_cm-1": 1017, "symmetry": "A′", "area_percent_of_strongest": 7, "kinetic_energy_and_motion": "O 67%, P 33%; stretches P–O antisymmetrically"}, {"frequency_cm-1": 1040, "symmetry": "A′", "area_percent_of_strongest": "<1", "kinetic_energy_and_motion": "O 60%, P 40%; stretches P–O antisymmetrically"}, {"frequency_cm-1": 1065, "symmetry": "A″", "area_percent_of_strongest": "<1", "kinetic_energy_and_motion": "O 96%; stretches P–O"}, {"frequency_cm-1": 1102, "symmetry": "A′", "area_percent_of_strongest": 1, "kinetic_energy_and_motion": "O 97%; stretches P–O"}, {"frequency_cm-1": 1171, "symmetry": "A″", "area_percent_of_strongest": "<1", "kinetic_energy_and_motion": "O 72%, P 28%; stretches P–O antisymmetrically"}], "optical_modes_by_where_symmetry_allows_them": {"Raman and infrared": "19A′ + 20A″"}, "mean_electronic_permittivity": 3.68}, "ground_state": {"method": "r²SCAN", "program": "dft", "energy_above_hull_meV_per_atom": 20, "magnetic_order": "none"}, "notes_on_the_results": {"notes": ["In the vibration at 50 cm⁻¹, with the largest move of an atom taken as 0.1 Å, the first-order changes of length include −0.10 to +0.12 Å for Ta–O (1.88 to 2.00 Å long, and changing most at 1.97).", "For the three strongest lines, the sites with at least 15% of the kinetic energy are: Ta (64%) in the A′ line at 50 cm⁻¹; Ta (54%) in the A′ line at 144 cm⁻¹; P (33%), O1 (29%) and O5 (26%) in the A′ line at 1017 cm⁻¹. An element's sites are numbered in the structure's order.", "Polar modes are given at their transverse frequencies, with only the Raman area that is scattered within about 15 cm⁻¹ of those. Their longitudinal and oblique waves scatter at other frequencies, up to 1241 cm⁻¹, and are left out of the lines, the total and the shares.", "The remaining notes are on the crystal's structure and ground state.", "The crystal lies 20 meV per atom above another structure of this formula, one from the Materials Project in space group Pnma."]}, "run_times": {"this_property": ["r²SCAN DFPT Γ-point phonons, permittivity and Born charges with their ground state (14 atoms, 54 k-points, further k-points of its own for the field's response): 40 s on 16 vCPUs (Intel Xeon).", "r²SCAN DFPT Raman tensors and χ⁽²⁾ with their ground state (14 atoms, 3×3×3 k-mesh, 144-point k-mesh for the density and further k-points of its own for the field's response): 1.9 min on 16 vCPUs (Intel Xeon).", "Together these used 40 vCPU-minutes."]}}